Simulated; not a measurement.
{"formula": "Na2PtO3", "space_group": "Fddd", "property": "lattice thermal conductivity", "of": {"temperature_K": 300}, "method": {"name": "the phonons' Boltzmann equation with three-phonon, four-phonon and isotope scattering, and wave-like tunnelling between branches, on forces from r²SCAN", "program": "The DFT code, phono3py 4.13 and FourPhonon 1.3, with our own scripts for the force constants", "known_error": "In our test of r²SCAN near 300 K on 44 crystals that are bonded in three dimensions, it lay typically 13% above single crystals' measured values and 50% above polycrystals', and one in ten was off by a factor of 2."}, "notes": ["The conductivity is a mean over directions, for the perfect lattice as it is at 0 K, whether or not that survives to this temperature.", "The force constants were fitted to the forces in 58 randomly displaced supercells, with Born charges found by perturbation theory with r²SCAN.", "The strongest bonds set the cubic forces' share, which says little of a loosely held atom.", "The carriers' medians are weighted by the heat that each mode carries, and that of the free path needn't be the product of the other two. These medians follow whichever modes still carry the heat, so more scattering can raise them.", "Branches are counted from the lowest at each wavevector.", "The phonons' mesh has 300 wavevectors, and a listed mode's share of the heat is that of all its equivalent wavevectors together. The modes nearest Γ also stand for the longer waves that the mesh misses, so their shares, and those of the lowest frequencies, depend on the mesh.", "Tunnelling between branches is in the conductivity, and is left out of the shares of the heat and of the medians.", "The crystal is taken as perfectly ordered, and any mixing of its elements on one kind of site, as in a solid solution, would usually lower the conductivity, and greatly if their masses differ widely.", "An element's sites are numbered in the order in which the structure lists them.", "Wavevectors q are in the reciprocal axes of the conventional cell.", "The values leave out spin–orbit coupling.", "The remaining notes are on the crystal's structure and ground state.", "In our tests on compounds of Rh, Ir, Pd, Pt or Au with oxygen or a halogen, the gap in r²SCAN was typically 30 to 50% narrower than HSE06's, which may itself be too wide."], "structure": {"origin_choice": 2, "cell": {"a": 6.37, "b": 8.932, "c": 18.749}, "sites": [["Na", "16g", 0.125, 0.125, 0.0455], ["Na", "16g", 0.125, 0.125, 0.3692], ["Pt", "16g", 0.125, 0.125, 0.5414], ["O", "16e", 0.4154, 0.125, 0.125], ["O", "32h", 0.1018, 0.355, 0.7144]], "relaxed_in": "r²SCAN", "starting_structure": "a measured one from the Crystallography Open Database"}, "values": {"conductivity_W_per_m_K": 11, "conductivity_by_axis_W_per_m_K": {"a": 11, "b": 12, "c": 11}, "isotopically_pure_conductivity_W_per_m_K": 11, "conductivity_in_100_nm_grains_W_per_m_K": 6.1, "conductivity_by_axis_within_one_100_nm_grain_W_per_m_K": {"a": 5.4, "b": 6.9, "c": 6.1}, "frequency_below_which_heat_is_carried_in_100_nm_grains_cm-1": {"50%": 88, "90%": 229}, "percent_of_heat_by_the_lowest_three_branches_in_100_nm_grains": 53, "lattice_thermal_diffusivity_mm2_per_s": 3.8, "isochoric_heat_capacity_MJ_per_m3_K": 2.93, "heat_carriers": {"median_free_path_nm": 69, "median_speed_km_per_s": 2.8, "median_lifetime_ps": 23, "percent_of_heat_capacity_that_carries_half_the_heat": 0.89}, "frequency_below_which_heat_is_carried_cm-1": {"50%": 66, "90%": 165}, "percent_of_heat_by_frequency_cm-1": {"0 to 25": 9, "25 to 50": 29, "50 to 75": 22, "75 to 100": 16, "100 to 125": 8, "125 to 150": 5, "150 to 175": 2, "175 to 200": 2, "200 to 225": 2, "225 to 250": 2, "over 250": 4}, "percent_of_heat_by_branch": {"1": 32, "2": 19, "3": 18, "4": 9, "5": 5, "6": 4, "7 to 72": 14}, "modes_that_carry_the_most_heat": [{"branch": 1, "at": "q = (1/5, 0, 1/3)", "equivalent_wavevectors": 4, "frequency_cm-1": 34, "speed_km_per_s": 2.9, "lifetime_ps": 160, "percent_of_heat": 4.7}, {"branch": 2, "at": "q = (0, 1/5, 0)", "equivalent_wavevectors": 2, "frequency_cm-1": 21, "speed_km_per_s": 2.9, "lifetime_ps": 300, "percent_of_heat": 3.8}, {"branch": 1, "at": "q = (1/5, 0, 0)", "equivalent_wavevectors": 2, "frequency_cm-1": 30, "speed_km_per_s": 2.9, "lifetime_ps": 200, "percent_of_heat": 3.8}, {"branch": 1, "at": "q = (0, 0, 1/3)", "equivalent_wavevectors": 2, "frequency_cm-1": 15, "speed_km_per_s": 2.6, "lifetime_ps": 390, "percent_of_heat": 2.8}, {"branch": 3, "at": "q = (0, 0, 1/3)", "equivalent_wavevectors": 2, "frequency_cm-1": 35, "speed_km_per_s": 5.8, "lifetime_ps": 77, "percent_of_heat": 2.8}, {"branch": 1, "at": "q = (0, 1/5, 0)", "equivalent_wavevectors": 2, "frequency_cm-1": 19, "speed_km_per_s": 2.6, "lifetime_ps": 220, "percent_of_heat": 2.3}, {"branch": 3, "at": "q = (1/5, 1/5, 0)", "equivalent_wavevectors": 4, "frequency_cm-1": 62, "speed_km_per_s": 4.3, "lifetime_ps": 34, "percent_of_heat": 2.1}, {"branch": 3, "at": "q = (0, 1/5, 1/3)", "equivalent_wavevectors": 4, "frequency_cm-1": 49, "speed_km_per_s": 5.0, "lifetime_ps": 29, "percent_of_heat": 1.9}], "heat_capacity_weighted_anharmonic_linewidth_percent_of_frequency": 0.98, "cubic_forces_at_classical_thermal_displacements_percent_of_harmonic": 16, "four_phonon_percent_of_heat_carrying_phonons_scattering": 8, "tunnelling_percent_of_conductivity": 4}, "ground_state": {"method": "r²SCAN", "program": "dft", "energy_above_hull_meV_per_atom": 0, "magnetic_order": "none"}, "notes_on_the_results": {"notes": ["The conductivity would be 10% higher without four-phonon scattering, and 5% higher in the relaxation-time approximation.", "Our own correction for the longest sound waves, which phono3py's mesh samples poorly, gives 12% of the conductivity.", "The grains' walls are taken to scatter every phonon. The conductivity in grains includes 0.44 W/(m K) of tunnelling, which was calculated again with the walls' scattering added to the modes' widths. The values by axis within one grain include tunnelling.", "Tunnelling isn't calculated again for the mean values without four-phonon scattering and with one isotope of each element, but is held at 0.45 W/(m K).", "By the fitted force constants, the lowest optical mode at Γ is 86 cm⁻¹, moving the atoms mostly along b, with 77% of its kinetic energy on Pt and 16% on O (16% on O2); and the lowest mode of the waves that double the cell, at the zone-boundary point q = (0, 0, 1), is 46 cm⁻¹, moving the atoms mostly along b, with 68% of its kinetic energy on Pt, 17% on O (12% on O2) and 15% on Na. A mode can be low because its atoms are heavy, so these shares needn't show which atom is held most loosely.", "A separate calculation of its harmonic spectrum, by frozen waves, found no imaginary mode at its own wavevectors."]}, "run_times": {"this_property": ["Drawing of randomly displaced supercells: 2 s on 4 vCPUs (AMD EPYC).", "r²SCAN single point, 62 runs: from 10 s (72 atoms, 2×2×2 k-mesh) to 57 s (120 atoms, 18 k-points) on 16 vCPUs (AMD EPYC), summing to 22 min.", "r²SCAN DFPT permittivity and Born charges with their ground state (24 atoms, 63 k-points, further k-points of its own for the field's response): 16 s on 16 vCPUs (AMD EPYC).", "phono3py and FourPhonon, phonon Boltzmann transport with three-phonon scattering and randomly sampled four-phonon processes, after a fit of force constants to given forces (24 atoms, 300 three-phonon q-points): 5.6 min on 16 vCPUs (AMD EPYC).", "Together these used 7.5 vCPU-hours."]}}